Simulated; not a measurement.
{"formula": "NiIr2Ge4", "space_group": "C2/m", "property": "optical response and colour of a metal", "method": {"name": "r²SCAN", "program": "dft", "known_error": "In our tests on 21 metals, its reflectance near 633 nm missed the measured one by 4 percentage points in the median, but by 19 to 28 in copper, TiN and AuAl₂, and in an earlier test by 38 in VN."}, "notes": ["The spectrum is that of independent particles, without local fields or spin–orbit coupling. The free electrons' damping isn't calculated, but taken as 0.1 eV. The transitions between bands are smeared by 0.1 eV, and their lifetimes, which would smooth peaks and dips, are left out.", "A reflectance is a flat surface's at normal incidence, and the colour is that of its mirror reflection in daylight. They and ε are means over polarisations. The film is free-standing and has that mean ε, and the sunlight is AM1.5G. The sphere is far smaller than the wavelength, and a value for a range is a mean over photon energy.", "The lowest plasmon is taken as the first energy at which ε₁ rises through zero with an ε₂ under 2, or under 5 if that zero is sharp. The strongest peak of energy loss can lie far higher. Over 8 eV ε₁ often grazes zero, so the plasmon can be many eV wide, and another zero could have counted. Its energy hasn't been tested against measurement."], "values": {"unscreened_plasma_energy_of_free_electrons_eV": 3.91, "least_unscreened_plasma_energy_over_polarisations_eV": 2.84, "polarisation_of_plasmon_and_onset": "in the direction in which the crystal conducts best", "lowest_plasmon_eV": 19.52, "interband_onset_eV": null, "reflectance_percent": {"450 nm": 46, "550 nm": 50, "633 nm": 51, "650 nm": 51}, "permittivity_at_633_nm": {"ε1": 5.2, "ε2": 21}, "interband_ε2": {"0.5 eV": 25, "0.75 eV": 22, "1 eV": 26, "1.25 eV": 22, "1.5 eV": 21, "2 eV": 20, "3 eV": 15, "5 eV": 12}, "colour_CIELAB": {"L*": 76, "a*": 0, "b*": 4, "C*": 4}, "sunlight_absorbed_by_an_opaque_piece_percent": 48, "daylight_through_a_10_nm_film_percent": 25, "width_of_hyperbolic_range_eV": 0.0, "absorption_of_a_small_sphere_in_water_um2_per_um3": {"400 to 700 nm": 13, "700 to 1350 nm": 5.1}, "mean_interband_ε2_from_800_to_2500_nm": 23}, "structure": {"cell": {"a": 11.644, "b": 3.585, "c": 6.159, "beta": 115.61}, "sites": [["Ni", "2a", 0, 0, 0], ["Ir", "4i", 0.2546, 0, 0.3067], ["Ge", "4i", 0.1553, 0, 0.8462], ["Ge", "4i", 0.409, 0, 0.7209]], "relaxed_in": "r²SCAN", "starting_structure": "a calculated one from the Alexandria database"}, "ground_state": {"method": "r²SCAN", "program": "dft", "energy_above_hull_meV_per_atom": 66, "magnetic_order": "none"}, "notes_on_the_results": {"notes": ["The free electrons' plasma energy is 3.91 eV (5.2 along b, 3.3 at 11° from c and 2.8 at 15° from a). The plasmon is given for light polarised in the direction in which the crystal conducts best. That polarisation's ε₁ first rises through zero at 1.28 eV, but with an ε₂ of 24 that is too damped to count as a plasmon. The lowest zero that is sharp, or has little loss, is the plasmon at 19.52 eV.", "Up to 8 eV, the mean ε₂ of the transitions between bands has a local peak of 26 at 1.0 eV. For light polarised in the direction in which the crystal conducts best, the ε₂ of the transitions between bands is already over 1 at 0.3 eV, the lowest energy that is looked at, so no onset is given. A clear window, in which it stays under 1 just above the plasmon, is looked for only where the plasmon lies under 5 eV.", "At 633 nm, by axis, ε is −1.9 + 26i along b, 5.3 + 22i at 21° from a and 12 + 14i at 47° from c. Depending on the polarisation, the reflectance runs from 41 to 59%, a contrast of 18 points.", "The absorption of a small sphere of it in water has no strong, clear peak between 0.5 and 5 eV, but rises to 45 μm² per μm³ by 5 eV. The sphere's plasmon needs ε₁ near −3.5 and a small ε₂.", "From 1.85 eV to 3.08 eV, ε₁ is negative for one polarisation and positive for another, and that is the widest of several such stretches. But to count as hyperbolic it has to be larger in size than ε₂ in both, and no such range is 0.05 eV wide. Within that stretch it comes nearest at 2.16 eV, where ε is −4.1 + 21i along b and 12 + 15i at 50° from c."]}, "run_times": {"this_property": ["r²SCAN single point with independent-particle optics (7 atoms, 512 k-points, 256-point k-mesh for the optics, 106 bands, k·p interpolation between the k-points): 1.9 min on 4 vCPUs (AMD EPYC)."]}}